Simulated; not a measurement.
{"formula": "LiCa3OsO6", "space_group": "R-3c", "property": "electric field gradients and quadrupole couplings", "method": {"name": "r²SCAN", "program": "dft", "known_error": "These runs use the DFT code's usual PAW data, as the ground state did."}, "notes": ["The gradients are for atoms at rest. Vzz is the tensor's principal value of largest size. A coupling is the size of eQVzz/h, for the isotope's tabulated quadrupole moment Q (Stone, IAEA, INDC(NDS)-0833, 2021).", "Spin–orbit coupling is left out, which can move the gradients at and beside Os. In our tests it moved some heavy elements' by next to nothing, and Bi's in Bi₂Se₃ by over half.", "We haven't compared a gradient at Os with measurement, so the known error doesn't cover it.", "The gradients are those of the magnetic state, whose order, uneven filling of the orbitals or slight distortion can give a site a gradient or an asymmetry that the structure's symmetry forbids. Where it makes a site's atoms differ, the largest is given. An NQR line leaves out the hyperfine field of that order, which would split it.", "The gradient at Os depends on how its open d shell is filled, which spin–orbit coupling, left out here, can change. In our tests on four salts of Fe with nearly degenerate d orbitals, the splittings were mostly 1.6 to 3 times too large.", "The remaining notes are on the crystal's structure and ground state.", "With spin–orbit coupling a gap in r²SCAN is usually too narrow, so it needn't be nearer the real one than the gap without.", "The magnetic orders were compared without spin–orbit coupling, which is strong on Os, and can change which is lowest.", "r²SCAN can choose the wrong magnetic order, or give one to a crystal that really has none."], "caution": "The crystal's structure or ground state is in some doubt; see the notes after the results.", "structure": {"cell": {"a": 9.254, "c": 10.748}, "sites": [["Li", "6a", 0, 0, 0.25], ["Ca", "18e", 0.3542, 0, 0.25], ["Os", "6b", 0, 0, 0], ["O", "36f", 0.0288, 0.1847, 0.3937]], "relaxed_in": "r²SCAN", "starting_structure": "a measured one from the Crystallography Open Database"}, "values": {"sites": {"Li": {"Vzz_1e21_V_per_m2": -0.022, "asymmetry": 0.0, "isotope": "7Li", "quadrupole_coupling_size_MHz": 0.021, "highest_NQR_line_MHz": 0.011}, "Ca": {"Vzz_1e21_V_per_m2": -1.45, "asymmetry": 0.21, "isotope": "43Ca", "quadrupole_coupling_size_MHz": 1.43, "highest_NQR_line_MHz": 0.305}, "Os": {"Vzz_1e21_V_per_m2": -1.18, "asymmetry": 0.0, "Vzz_axis": "along c", "isotope": "189Os", "quadrupole_coupling_size_MHz": 24.4, "highest_NQR_line_MHz": 12.2}, "O": {"Vzz_1e21_V_per_m2": 4.99, "asymmetry": 0.1, "isotope": "17O", "quadrupole_coupling_size_MHz": 3.09, "highest_NQR_line_MHz": 0.924}}}, "ground_state": {"method": "r²SCAN", "program": "dft", "energy_above_hull_meV_per_atom": 0, "magnetic_order": "antiferromagnetic"}, "notes_on_the_results": {"notes": ["By Löwdin's projections in the DFT code, Os's d orbitals hold 5.78 electrons, and dxy + dx²−y² − (dxz + dyz)/2 − dz² is 0.00, with z along the axis of Vzz. These counts move charge from anions to cations, so they compare only between sites with like neighbours, and to about 0.03 electron. A positive imbalance makes Vzz more positive, but uneven p orbitals, which aren't counted, often outweigh it.", "The remaining notes are on the crystal's structure and ground state.", "Without a U, the gap in r²SCAN of a compound with moments on an open d shell can be several times too narrow."]}, "run_times": {"this_property": ["r²SCAN single point with electric field gradients (22 atoms, 175 k-points, spin-polarised): 2.2 min on 4 vCPUs (Intel Xeon).", "r²SCAN single point (22 atoms, 175 k-points, spin-polarised): 28 s on 16 vCPUs (AMD EPYC).", "Together these used 16 vCPU-minutes."]}}